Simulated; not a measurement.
{"formula": "Ag2Ni2TeO6", "space_group": "C2/m", "property": "lattice thermal conductivity", "of": {"temperature_K": 300}, "method": {"name": "harmonic phonons by finite displacements in r²SCAN+U", "program": "Our DFT code for the forces and phonopy 4.13 for the interpolation, with our own scripts for the force constants and sums", "known_error": "In our tests of r²SCAN, 11 of 136 crystals with a measured structure had an imaginary mode, and in 7 crystals whose lowest mode was at 20i to 73i cm⁻¹, VASP's lay within 9 cm⁻¹ of it."}, "notes": ["The values leave out spin–orbit coupling.", "The remaining notes are on the crystal's structure and ground state.", "In our tests on oxides of divalent Mn or Ni, the gap in r²SCAN with a U was mostly too narrow, by up to 1.8 eV.", "r²SCAN+U can choose the wrong magnetic order, or give one to a crystal that really has none."], "values": {"conductivity_W_per_m_K": null}, "structure": {"cell": {"a": 5.278, "b": 9.008, "c": 6.411, "beta": 115.6}, "sites": [["Ag", "4g", 0, 0.3169, 0], ["Ni", "4h", 0, 0.3343, 0.5], ["Te", "2c", 0, 0, 0.5], ["O", "4i", 0.4061, 0, 0.6858], ["O", "8j", 0.0629, 0.158, 0.3205]], "relaxed_in": "r²SCAN+U (U = 2.4 eV on Ni)", "starting_structure": "a calculated one from the Alexandria database"}, "ground_state": {"method": "r²SCAN+U", "program": "our DFT code", "energy_above_hull_meV_per_atom": 19, "magnetic_order": "antiferromagnetic"}, "notes_on_the_results": {"notes": ["No conductivity was calculated, since the Boltzmann equation needs every phonon to be real.", "There are imaginary modes at 4 of the 6 wavevectors that were calculated. The lowest calculated mode is 27i cm⁻¹ at Γ. It has 61% of its kinetic energy on Ag, 15% on Te, 13% on Ni and 12% on O, and moves the atoms mostly along a. Ag moves furthest. So the crystal would distort at 0 K, unless zero-point motion prevents it. Heat can make such a structure stable, which harmonic phonons can't show."]}, "run_times": {"this_property": ["Our DFT code, r²SCAN+U single point, 90 runs (spin-polarised): from 44 s (22 atoms, 252 k-points) to 4.3 min (44 atoms, 126 k-points) on 16 vCPUs (AMD EPYC), summing to 4.3 h.", "Our DFT code, PBEsol+U single point, 4 runs (22 atoms, spin-polarised): from 11 s (24 k-points, light settings) to 25 s (40 k-points) on 4 vCPUs (AMD EPYC), summing to 64 s.", "Our DFT code, PBEsol+U single point, 2 runs (22 atoms, spin-polarised): 18 s (147 k-points) and 24 s (192 k-points) on 16 vCPUs (AMD EPYC).", "Our DFT code, PBEsol+U search for the lowest filling of the orbitals, 2 runs (22 atoms, 12 k-points, spin-polarised, light settings): 9 to 16 s each on 4 vCPUs (AMD EPYC).", "Our DFT code, PBEsol+U relaxation (22 atoms, 75 k-points, spin-polarised, 8 steps): 29 s on 16 vCPUs (AMD EPYC).", "Our DFT code, PBEsol+U single point with band energies, 3 runs (22 atoms, 147 k-points, spin-polarised): from 21 s (bands at 30 k-points) to 40 s (bands at 132 k-points) on 16 vCPUs (AMD EPYC), summing to 84 s.", "Our DFT code, PBEsol+U DFPT permittivity and Born charges with their ground state (22 atoms, 147 k-points, further k-points of its own for the field's response, spin-polarised): 4.3 min on 16 vCPUs (AMD EPYC).", "phonopy, phonon spectrum and thermal properties from given force constants (11 atoms): 5 s on 4 vCPUs (AMD EPYC).", "phonopy, phonon density of states from given force constants (11 atoms): 3 s on 4 vCPUs (AMD EPYC).", "Together these used 70 vCPU-hours."]}}